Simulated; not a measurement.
{"material": "amorphous Ga₀.₉La₀.₁O₁.₅ on 4H-SiC", "family": "amorphous insulators on GaN and silicon carbide", "design": {"channel": "4H-SiC", "host": "Ga", "guest": "La", "share": 0.1, "nitrogen": 0}, "what": "one periodic stack of amorphous Ga₀.₉La₀.₁O₁.₅ and 4H-SiC(0001), with two interfaces", "formula": "Ga40La4C120H24O78Si120", "method": "Quenched from the melt with the learned potential PET-MAD, and partly relaxed in r²SCAN with the channel's inner planes held. The barriers use this stack's line-up, HSE06 edges for the channel, and dielectric-dependent PBE0 edges for the vibrating glass. The channel is two mirrored halves, whose backs are capped with hydrogen and face each other across a gap.", "check_against_measurements": {"summary": "Barriers for holes were compared with 18 photoemission values from three groups, mostly of simple oxides on GaN. A change of insulator within one group's values was 0.63 eV off, against 1.03 eV for predicting no change, but among the metal oxides alone it was hardly better than predicting no change. Barriers for electrons failed the same check (1.6 eV off, no better than no change), and oxynitrides, the interface's own dipole and the other properties are unchecked.", "properties": {"barrier for holes": {"bar": "missed, with an error in a change of 0.63 eV, where 0.5 was allowed and predicting no change gives 1.03", "least_change_taken_as_resolved": "0.65 eV"}}, "failed": {"barrier for electrons": "an error in a change of 1.63 eV, against a bar of 0.50 and 1.60 for predicting no change"}}, "known_limit": "Against 12 measured cases on GaN and SiC, ten of this method's conduction edges were within about 0.8 eV, as often high as low. MgO's was about 3 eV too low, and that of an oxide of Al and Ti 1.5 eV too high. So a change in the barrier for electrons between insulators was no better than predicting none.", "caveats": ["By our own rule, a cell is partly crystallised if its cations' strongest Bragg peak is over half a perfect crystal's. Glassy ones have 0.15 to 0.4 of it, and some lie between.", "The hybrid's gaps of these glasses can miss those of real films by about 2 eV either way. Silica's is 9.9 eV against a measured 8.9 (Afanas'ev and Stesmans, 2000), and MgO's barriers on GaN are 2.3 eV for holes and 0.1 for electrons, against a measured 1.2 and 2.8 (Supardan and colleagues, 2019)."], "quench_ps": 14.1, "partly_crystallised": false, "strongest_bragg_peak_of_the_cations": 0.349, "barriers_ev": {"electrons": -0.953, "holes": 2.737}, "r2scan_gap_at_one_k_point_ev": 1.5, "largest_force_left_ev_angstrom": 0.045, "structure_from_learned_potential": {"lattice_angstrom": [[9.228, 5.328, 0.0], [-9.228, 5.328, 0.0], [0.0, 0.0, 45.103]], "sites_fractional": [["Si", 0.9978, 0.499, 0.6076], ["Si", 0.1667, 0.8362, 0.6074], ["Si", 0.9976, 0.0002, 0.6071], ["Si", 0.1653, 0.3357, 0.6078], ["Si", 0.33, 0.6676, 0.6075], ["Si", 0.3309, 0.1679, 0.6074], ["Si", 0.4978, 0.5003, 0.6074], ["Si", 0.6653, 0.8353, 0.6074], ["Si", 0.4972, 0.9993, 0.6076], ["Si", 0.6655, 0.336, 0.6074], ["Si", 0.8297, 0.6678, 0.6077], ["Si", 0.8307, 0.1683, 0.6078], ["C", 0.1637, 0.6673, 0.5938], ["C", 0.3328, 0.0021, 0.5934], ["C", 0.1645, 0.1683, 0.5937], ["C", 0.3318, 0.5016, 0.5937], ["C", 0.4978, 0.8332, 0.5936], ["C", 0.4983, 0.3337, 0.5935], ["C", 0.6641, 0.6677, 0.5935], ["C", 0.8321, 0.0021, 0.5936], ["C", 0.6639, 0.1675, 0.5939], ["C", 0.8329, 0.5021, 0.5938], ["C", 0.9983, 0.8333, 0.5938], ["C", 0.9984, 0.3333, 0.5936], ["Si", 0.1659, 0.6667, 0.5519], ["Si", 0.3335, 0.0006, 0.5518], ["Si", 0.1661, 0.167, 0.5519], ["Si", 0.3332, 0.5004, 0.5519], ["Si", 0.4996, 0.8331, 0.5519], ["Si", 0.4997, 0.3331, 0.5518], ["Si", 0.6661, 0.6668, 0.5519], ["Si", 0.8332, 0.0006, 0.5519], ["Si", 0.666, 0.1667, 0.552], ["Si", 0.8335, 0.5006, 0.552], ["Si", 0.9996, 0.833, 0.5519], ["Si", 0.9997, 0.333, 0.5519], ["C", 0.1667, 0.5, 0.5379], ["C", 0.3333, 0.8333, 0.5379], ["C", 0.1667, 1.0, 0.5379], ["C", 0.3333, 0.3333, 0.5379], ["C", 0.5, 0.6667, 0.5379], ["C", 0.5, 0.1667, 0.5379], ["C", 0.6667, 0.5, 0.5379], ["C", 0.8333, 0.8333, 0.5379], ["C", 0.6667, 1.0, 0.5379], ["C", 0.8333, 0.3333, 0.5379], ["C", 0.0, 0.6667, 0.5379], ["C", 0.0, 0.1667, 0.5379], ["Si", 0.1667, 0.5, 0.4959], ["Si", 0.3333, 0.8333, 0.4959], ["Si", 0.1667, 1.0, 0.4959], ["Si", 0.3333, 0.3333, 0.4959], ["Si", 0.5, 0.6667, 0.4959], ["Si", 0.5, 0.1667, 0.4959], ["Si", 0.6667, 0.5, 0.4959], ["Si", 0.8333, 0.8333, 0.4959], ["Si", 0.6667, 1.0, 0.4959], ["Si", 0.8333, 0.3333, 0.4959], ["Si", 0.0, 0.6667, 0.4959], ["Si", 0.0, 0.1667, 0.4959], ["C", 0.1667, 0.6667, 0.482], ["C", 0.3333, 0.0, 0.482], ["C", 0.1667, 0.1667, 0.482], ["C", 0.3333, 0.5, 0.482], ["C", 0.5, 0.8333, 0.482], ["C", 0.5, 0.3333, 0.482], ["C", 0.6667, 0.6667, 0.482], ["C", 0.8333, 0.0, 0.482], ["C", 0.6667, 0.1667, 0.482], ["C", 0.8333, 0.5, 0.482], ["C", 0.0, 0.8333, 0.482], ["C", 0.0, 0.3333, 0.482], ["Si", 0.1667, 0.6667, 0.4401], ["Si", 0.3333, 0.0, 0.4401], ["Si", 0.1667, 0.1667, 0.4401], ["Si", 0.3333, 0.5, 0.4401], ["Si", 0.5, 0.8333, 0.4401], ["Si", 0.5, 0.3333, 0.4401], ["Si", 0.6667, 0.6667, 0.4401], ["Si", 0.8333, 0.0, 0.4401], ["Si", 0.6667, 0.1667, 0.4401], ["Si", 0.8333, 0.5, 0.4401], ["Si", 0.0, 0.8333, 0.4401], ["Si", 0.0, 0.3333, 0.4401], ["C", 1.0, 0.5, 0.4263], ["C", 0.1667, 0.8333, 0.4263], ["C", 0.0, 0.0, 0.4263], ["C", 0.1667, 0.3333, 0.4263], ["C", 0.3333, 0.6667, 0.4263], ["C", 0.3333, 0.1667, 0.4263], ["C", 0.5, 0.5, 0.4263], ["C", 0.6667, 0.8333, 0.4263], ["C", 0.5, 1.0, 0.4263], ["C", 0.6667, 0.3333, 0.4263], ["C", 0.8333, 0.6667, 0.4263], ["C", 0.8333, 0.1667, 0.4263], ["Si", 1.0, 0.5, 0.3843], ["Si", 0.1667, 0.8333, 0.3843], ["Si", 0.0, 0.0, 0.3843], ["Si", 0.1667, 0.3333, 0.3843], ["Si", 0.3333, 0.6667, 0.3843], ["Si", 0.3333, 0.1667, 0.3843], ["Si", 0.5, 0.5, 0.3843], ["Si", 0.6667, 0.8333, 0.3843], ["Si", 0.5, 1.0, 0.3843], ["Si", 0.6667, 0.3333, 0.3843], ["Si", 0.8333, 0.6667, 0.3843], ["Si", 0.8333, 0.1667, 0.3843], ["C", 0.1667, 0.6667, 0.3703], ["C", 0.3333, 0.0, 0.3703], ["C", 0.1667, 0.1667, 0.3703], ["C", 0.3333, 0.5, 0.3703], ["C", 0.5, 0.8333, 0.3703], ["C", 0.5, 0.3333, 0.3703], ["C", 0.6667, 0.6667, 0.3703], ["C", 0.8333, 0.0, 0.3703], ["C", 0.6667, 0.1667, 0.3703], ["C", 0.8333, 0.5, 0.3703], ["C", 0.0, 0.8333, 0.3703], ["C", 0.0, 0.3333, 0.3703], ["H", 0.1667, 0.6667, 0.3466], ["H", 0.3333, 0.0, 0.3466], ["H", 0.1667, 0.1667, 0.3466], ["H", 0.3333, 0.5, 0.3466], ["H", 0.5, 0.8333, 0.3466], ["H", 0.5, 0.3333, 0.3466], ["H", 0.6667, 0.6667, 0.3466], ["H", 0.8333, 0.0, 0.3466], ["H", 0.6667, 0.1667, 0.3466], ["H", 0.8333, 0.5, 0.3466], ["H", 0.0, 0.8333, 0.3466], ["H", 0.0, 0.3333, 0.3466], ["Si", 0.0008, 0.5012, 0.0008], ["Si", 0.1656, 0.8351, 0.0004], ["Si", 0.0041, 0.001, 0.9961], ["Si", 0.1683, 0.3365, 0.9996], ["Si", 0.3303, 0.6692, 0.0009], ["Si", 0.3357, 0.1662, 0.9986], ["Si", 0.4949, 0.4982, 0.9996], ["Si", 0.6651, 0.8334, 0.9982], ["Si", 0.5004, 0.0033, 0.0023], ["Si", 0.6663, 0.3361, 0.0014], ["Si", 0.8283, 0.6652, 0.9987], ["Si", 0.8337, 0.1676, 0.9993], ["C", 0.1646, 0.6678, 0.0148], ["C", 0.3332, 0.0016, 0.0146], ["C", 0.1686, 0.1675, 0.0119], ["C", 0.332, 0.5022, 0.014], ["C", 0.501, 0.8355, 0.014], ["C", 0.4986, 0.3334, 0.0141], ["C", 0.6632, 0.6667, 0.013], ["C", 0.8346, 0.9994, 0.0117], ["C", 0.6681, 0.1695, 0.0143], ["C", 0.8331, 0.5018, 0.0136], ["C", 0.9962, 0.833, 0.0128], ["C", 0.0001, 0.3334, 0.0142], ["Si", 0.1662, 0.6667, 0.0561], ["Si", 0.3331, 0.0005, 0.0561], ["Si", 0.1668, 0.1663, 0.0548], ["Si", 0.333, 0.5002, 0.0558], ["Si", 0.5006, 0.8335, 0.0559], ["Si", 0.4993, 0.3331, 0.0558], ["Si", 0.6662, 0.6671, 0.0553], ["Si", 0.834, 0.9996, 0.0547], ["Si", 0.6672, 0.1673, 0.0561], ["Si", 0.8334, 0.5007, 0.0558], ["Si", 0.9988, 0.8334, 0.0551], ["Si", 0.0002, 0.3332, 0.0558], ["C", 0.1667, 0.5, 0.0697], ["C", 0.3333, 0.8333, 0.0697], ["C", 0.1667, 1.0, 0.0697], ["C", 0.3333, 0.3333, 0.0697], ["C", 0.5, 0.6667, 0.0697], ["C", 0.5, 0.1667, 0.0697], ["C", 0.6667, 0.5, 0.0697], ["C", 0.8333, 0.8333, 0.0697], ["C", 0.6667, 1.0, 0.0697], ["C", 0.8333, 0.3333, 0.0697], ["C", 0.0, 0.6667, 0.0697], ["C", 0.0, 0.1667, 0.0697], ["Si", 0.1667, 0.5, 0.1116], ["Si", 0.3333, 0.8333, 0.1116], ["Si", 0.1667, 1.0, 0.1116], ["Si", 0.3333, 0.3333, 0.1116], ["Si", 0.5, 0.6667, 0.1116], ["Si", 0.5, 0.1667, 0.1116], ["Si", 0.6667, 0.5, 0.1116], ["Si", 0.8333, 0.8333, 0.1116], ["Si", 0.6667, 1.0, 0.1116], ["Si", 0.8333, 0.3333, 0.1116], ["Si", 0.0, 0.6667, 0.1116], ["Si", 0.0, 0.1667, 0.1116], ["C", 0.1667, 0.6667, 0.1256], ["C", 0.3333, 0.0, 0.1256], ["C", 0.1667, 0.1667, 0.1256], ["C", 0.3333, 0.5, 0.1256], ["C", 0.5, 0.8333, 0.1256], ["C", 0.5, 0.3333, 0.1256], ["C", 0.6667, 0.6667, 0.1256], ["C", 0.8333, 0.0, 0.1256], ["C", 0.6667, 0.1667, 0.1256], ["C", 0.8333, 0.5, 0.1256], ["C", 0.0, 0.8333, 0.1256], ["C", 0.0, 0.3333, 0.1256], ["Si", 0.1667, 0.6667, 0.1675], ["Si", 0.3333, 0.0, 0.1675], ["Si", 0.1667, 0.1667, 0.1675], ["Si", 0.3333, 0.5, 0.1675], ["Si", 0.5, 0.8333, 0.1675], ["Si", 0.5, 0.3333, 0.1675], ["Si", 0.6667, 0.6667, 0.1675], ["Si", 0.8333, 0.0, 0.1675], ["Si", 0.6667, 0.1667, 0.1675], ["Si", 0.8333, 0.5, 0.1675], ["Si", 0.0, 0.8333, 0.1675], ["Si", 0.0, 0.3333, 0.1675], ["C", 1.0, 0.5, 0.1813], ["C", 0.1667, 0.8333, 0.1813], ["C", 0.0, 0.0, 0.1813], ["C", 0.1667, 0.3333, 0.1813], ["C", 0.3333, 0.6667, 0.1813], ["C", 0.3333, 0.1667, 0.1813], ["C", 0.5, 0.5, 0.1813], ["C", 0.6667, 0.8333, 0.1813], ["C", 0.5, 1.0, 0.1813], ["C", 0.6667, 0.3333, 0.1813], ["C", 0.8333, 0.6667, 0.1813], ["C", 0.8333, 0.1667, 0.1813], ["Si", 1.0, 0.5, 0.2233], ["Si", 0.1667, 0.8333, 0.2233], ["Si", 0.0, 0.0, 0.2233], ["Si", 0.1667, 0.3333, 0.2233], ["Si", 0.3333, 0.6667, 0.2233], ["Si", 0.3333, 0.1667, 0.2233], ["Si", 0.5, 0.5, 0.2233], ["Si", 0.6667, 0.8333, 0.2233], ["Si", 0.5, 1.0, 0.2233], ["Si", 0.6667, 0.3333, 0.2233], ["Si", 0.8333, 0.6667, 0.2233], ["Si", 0.8333, 0.1667, 0.2233], ["C", 0.1667, 0.6667, 0.2373], ["C", 0.3333, 0.0, 0.2373], ["C", 0.1667, 0.1667, 0.2373], ["C", 0.3333, 0.5, 0.2373], ["C", 0.5, 0.8333, 0.2373], ["C", 0.5, 0.3333, 0.2373], ["C", 0.6667, 0.6667, 0.2373], ["C", 0.8333, 0.0, 0.2373], ["C", 0.6667, 0.1667, 0.2373], ["C", 0.8333, 0.5, 0.2373], ["C", 0.0, 0.8333, 0.2373], ["C", 0.0, 0.3333, 0.2373], ["H", 0.1667, 0.6667, 0.261], ["H", 0.3333, 0.0, 0.261], ["H", 0.1667, 0.1667, 0.261], ["H", 0.3333, 0.5, 0.261], ["H", 0.5, 0.8333, 0.261], ["H", 0.5, 0.3333, 0.261], ["H", 0.6667, 0.6667, 0.261], ["H", 0.8333, 0.0, 0.261], ["H", 0.6667, 0.1667, 0.261], ["H", 0.8333, 0.5, 0.261], ["H", 0.0, 0.8333, 0.261], ["H", 0.0, 0.3333, 0.261], ["O", 0.8194, 0.1723, 0.6441], ["La", 0.2249, 0.8773, 0.8547], ["O", 0.6656, 0.6708, 0.6908], ["Ga", 0.3294, 0.3402, 0.6691], ["O", 0.3618, 0.7399, 0.8529], ["O", 0.9978, 0.3486, 0.9078], ["Ga", 0.8249, 0.8334, 0.6695], ["Ga", 0.3747, 0.4306, 0.93], ["O", 0.3343, 0.6853, 0.7899], ["Ga", 0.8241, 0.3379, 0.6683], ["Ga", 0.5043, 0.1837, 0.6937], ["O", 0.0137, 0.9989, 0.9598], ["Ga", 0.7004, 0.4782, 0.9365], ["Ga", 0.8143, 0.4881, 0.7566], ["O", 0.3305, 0.686, 0.9649], ["O", 0.106, 0.779, 0.7988], ["O", 0.4452, 0.554, 0.8541], ["Ga", 0.6309, 0.2059, 0.8718], ["Ga", 0.4352, 0.2, 0.8294], ["Ga", 0.5849, 0.5168, 0.8692], ["O", 0.3175, 0.1679, 0.6437], ["O", 0.3199, 0.4982, 0.6905], ["O", 0.6285, 0.9815, 0.7649], ["Ga", 0.4903, 0.8399, 0.9476], ["O", 0.5297, 0.2264, 0.7911], ["Ga", 0.4733, 0.3095, 0.7604], ["O", 0.0112, 0.1072, 0.7916], ["O", 0.1597, 0.6692, 0.6895], ["O", 0.6755, 0.8487, 0.6435], ["La", 0.1352, 0.6961, 0.9285], ["O", 0.9528, 0.6658, 0.7415], ["Ga", 0.6626, 0.1634, 0.7757], ["O", 0.0383, 0.2358, 0.8539], ["Ga", 0.9895, 0.6722, 0.6983], ["O", 0.8075, 0.6497, 0.9625], ["O", 0.8134, 0.669, 0.644], ["O", 0.6662, 0.1699, 0.6883], ["O", 0.3194, 0.999, 0.6909], ["O", 0.3369, 0.5668, 0.9111], ["O", 0.6469, 0.8031, 0.8867], ["O", 0.8173, 0.3661, 0.8564], ["O", 0.4577, 0.1643, 0.7356], ["O", 0.8158, 0.8144, 0.7742], ["O", 0.4878, 0.6728, 0.7422], ["O", 0.1346, 0.9891, 0.751], ["Ga", 0.5061, 0.1616, 0.9441], ["Ga", 0.6354, 0.6559, 0.7665], ["Ga", 0.8007, 0.9794, 0.7969], ["O", 0.2336, 0.102, 0.8298], ["La", 0.1829, 0.4727, 0.8683], ["O", 0.8389, 0.1791, 0.9633], ["Ga", 0.9795, 0.3438, 0.7358], ["O", 0.0056, 0.4971, 0.9643], ["Ga", 0.9938, 0.1582, 0.6926], ["O", 0.3483, 0.16, 0.9619], ["O", 0.5083, 0.0098, 0.965], ["O", 0.6768, 0.3524, 0.6437], ["O", 0.1223, 0.9124, 0.9046], ["O", 0.8789, 0.9551, 0.8355], ["O", 0.3137, 0.6683, 0.6438], ["O", 0.8953, 0.4927, 0.7928], ["Ga", 0.4518, 0.7329, 0.8886], ["Ga", 0.9207, 0.1743, 0.8884], ["O", 0.9972, 0.1811, 0.7347], ["O", 0.1747, 0.3503, 0.6443], ["Ga", 0.1576, 0.0017, 0.667], ["O", 0.1333, 0.486, 0.7574], ["O", 0.4707, 0.068, 0.8492], ["O", 0.4953, 0.4891, 0.6435], ["O", 0.6504, 0.8321, 0.961], ["Ga", 0.898, 0.3566, 0.8204], ["O", 0.2557, 0.2601, 0.9112], ["Ga", 0.1643, 0.5088, 0.6693], ["O", 0.9958, 0.4824, 0.644], ["Ga", 0.0659, 0.1104, 0.8315], ["O", 0.5979, 0.2396, 0.9102], ["O", 0.7334, 0.0945, 0.8736], ["O", 0.4864, 0.4855, 0.9639], ["Ga", 0.1334, 0.0762, 0.9243], ["O", 0.0802, 0.6428, 0.8724], ["O", 0.4918, 0.8411, 0.6904], ["Ga", 0.4495, 0.8241, 0.7592], ["O", 0.0981, 0.474, 0.8191], ["O", 0.4963, 0.35, 0.6893], ["O", 0.493, 0.9852, 0.644], ["O", 0.7918, 0.3076, 0.7464], ["O", 0.1681, 0.3464, 0.963], ["Ga", 0.0003, 0.8129, 0.7705], ["O", 0.8191, 0.9939, 0.6884], ["Ga", 0.6586, 0.9999, 0.6692], ["Ga", 0.3212, 0.5143, 0.7671], ["O", 0.9504, 0.038, 0.905], ["O", 0.821, 0.4961, 0.6906], ["O", 0.3042, 0.3235, 0.76], ["O", 0.7934, 0.1729, 0.804], ["O", 0.64, 0.4892, 0.7539], ["O", 0.1706, 0.1682, 0.6889], ["O", 0.8689, 0.5612, 0.9147], ["Ga", 0.1147, 0.6095, 0.7908], ["O", 0.9967, 0.8449, 0.6891], ["O", 0.5735, 0.507, 0.9115], ["O", 0.9911, 0.3438, 0.693], ["O", 0.2977, 0.8314, 0.7452], ["O", 0.6578, 0.3319, 0.9643], ["Ga", 0.1203, 0.1539, 0.7582], ["O", 0.1688, 0.8415, 0.965], ["O", 0.1824, 0.8541, 0.6436], ["O", 0.6221, 0.8597, 0.819], ["O", 0.4845, 0.5606, 0.7935], ["O", 0.5525, 0.3428, 0.8542], ["O", 0.4161, 0.8551, 0.9122], ["Ga", 0.3259, 0.8302, 0.6691], ["Ga", 0.4933, 0.6699, 0.6975], ["Ga", 0.8794, 0.5487, 0.8738], ["O", 0.7819, 0.6449, 0.8652], ["Ga", 0.6622, 0.5081, 0.6696], ["O", 0.9955, 0.989, 0.6433], ["Ga", 0.9996, 0.3322, 0.9477], ["Ga", 0.7156, 0.9297, 0.8556], ["La", 0.8293, 0.7987, 0.9178], ["Ga", 0.2888, 0.9834, 0.7328], ["Ga", 0.4543, 0.6801, 0.8233]]}, "structure_after_r2scan": {"lattice_angstrom": [[9.228, 5.328, 0.0], [-9.228, 5.328, 0.0], [0.0, 0.0, 45.103]], "sites_fractional": [["Si", 0.9988, 0.4981, 0.6078], ["Si", 0.1677, 0.8356, 0.6074], ["Si", 0.9985, 0.9996, 0.6072], ["Si", 0.1665, 0.3351, 0.6079], ["Si", 0.3312, 0.667, 0.6074], ["Si", 0.3318, 0.1673, 0.6075], ["Si", 0.4989, 0.4997, 0.6075], ["Si", 0.6667, 0.8349, 0.6076], ["Si", 0.4985, 0.9987, 0.6077], ["Si", 0.6664, 0.3353, 0.6075], ["Si", 0.8308, 0.6672, 0.6077], ["Si", 0.8318, 0.1676, 0.6078], ["C", 0.1645, 0.6668, 0.594], ["C", 0.3338, 0.0016, 0.5937], ["C", 0.1652, 0.1676, 0.594], ["C", 0.3329, 0.5011, 0.5939], ["C", 0.499, 0.8328, 0.5939], ["C", 0.4992, 0.3332, 0.5938], ["C", 0.665, 0.6673, 0.5938], ["C", 0.8331, 0.0016, 0.5938], ["C", 0.6649, 0.167, 0.5942], ["C", 0.8337, 0.5015, 0.5941], ["C", 0.9992, 0.8328, 0.5939], ["C", 0.9993, 0.3327, 0.5938], ["Si", 0.1659, 0.6665, 0.5519], ["Si", 0.3337, 0.0005, 0.5518], ["Si", 0.1662, 0.1669, 0.5519], ["Si", 0.3334, 0.5003, 0.5519], ["Si", 0.4998, 0.8329, 0.5519], ["Si", 0.4998, 0.333, 0.5519], ["Si", 0.6661, 0.6667, 0.5519], ["Si", 0.8335, 0.0005, 0.5519], ["Si", 0.666, 0.1666, 0.552], ["Si", 0.8337, 0.5005, 0.552], ["Si", 0.9998, 0.8328, 0.5519], ["Si", 0.9999, 0.3328, 0.5519], ["C", 0.1667, 0.5, 0.5379], ["C", 0.3333, 0.8333, 0.5379], ["C", 0.1667, 1.0, 0.5379], ["C", 0.3333, 0.3333, 0.5379], ["C", 0.5, 0.6667, 0.5379], ["C", 0.5, 0.1667, 0.5379], ["C", 0.6667, 0.5, 0.5379], ["C", 0.8333, 0.8333, 0.5379], ["C", 0.6667, 1.0, 0.5379], ["C", 0.8333, 0.3333, 0.5379], ["C", 0.0, 0.6667, 0.5379], ["C", 0.0, 0.1667, 0.5379], ["Si", 0.1667, 0.5, 0.4959], ["Si", 0.3333, 0.8333, 0.4959], ["Si", 0.1667, 1.0, 0.4959], ["Si", 0.3333, 0.3333, 0.4959], ["Si", 0.5, 0.6667, 0.4959], ["Si", 0.5, 0.1667, 0.4959], ["Si", 0.6667, 0.5, 0.4959], ["Si", 0.8333, 0.8333, 0.4959], ["Si", 0.6667, 1.0, 0.4959], ["Si", 0.8333, 0.3333, 0.4959], ["Si", 0.0, 0.6667, 0.4959], ["Si", 0.0, 0.1667, 0.4959], ["C", 0.1667, 0.6667, 0.482], ["C", 0.3333, 0.0, 0.482], ["C", 0.1667, 0.1667, 0.482], ["C", 0.3333, 0.5, 0.482], ["C", 0.5, 0.8333, 0.482], ["C", 0.5, 0.3333, 0.482], ["C", 0.6667, 0.6667, 0.482], ["C", 0.8333, 0.0, 0.482], ["C", 0.6667, 0.1667, 0.482], ["C", 0.8333, 0.5, 0.482], ["C", 0.0, 0.8333, 0.482], ["C", 0.0, 0.3333, 0.482], ["Si", 0.1667, 0.6667, 0.4401], ["Si", 0.3333, 0.0, 0.4401], ["Si", 0.1667, 0.1667, 0.4401], ["Si", 0.3333, 0.5, 0.4401], ["Si", 0.5, 0.8333, 0.4401], ["Si", 0.5, 0.3333, 0.4401], ["Si", 0.6667, 0.6667, 0.4401], ["Si", 0.8333, 0.0, 0.4401], ["Si", 0.6667, 0.1667, 0.4401], ["Si", 0.8333, 0.5, 0.4401], ["Si", 0.0, 0.8333, 0.4401], ["Si", 0.0, 0.3333, 0.4401], ["C", 1.0, 0.5, 0.4263], ["C", 0.1667, 0.8333, 0.4263], ["C", 0.0, 0.0, 0.4263], ["C", 0.1667, 0.3333, 0.4263], ["C", 0.3333, 0.6667, 0.4263], ["C", 0.3333, 0.1667, 0.4263], ["C", 0.5, 0.5, 0.4263], ["C", 0.6667, 0.8333, 0.4263], ["C", 0.5, 1.0, 0.4263], ["C", 0.6667, 0.3333, 0.4263], ["C", 0.8333, 0.6667, 0.4263], ["C", 0.8333, 0.1667, 0.4263], ["Si", 1.0, 0.5, 0.3843], ["Si", 0.1667, 0.8333, 0.3843], ["Si", 0.0, 0.0, 0.3843], ["Si", 0.1667, 0.3333, 0.3843], ["Si", 0.3333, 0.6667, 0.3843], ["Si", 0.3333, 0.1667, 0.3843], ["Si", 0.5, 0.5, 0.3843], ["Si", 0.6667, 0.8333, 0.3843], ["Si", 0.5, 1.0, 0.3843], ["Si", 0.6667, 0.3333, 0.3843], ["Si", 0.8333, 0.6667, 0.3843], ["Si", 0.8333, 0.1667, 0.3843], ["C", 0.1667, 0.6667, 0.3703], ["C", 0.3333, 0.0, 0.3703], ["C", 0.1667, 0.1667, 0.3703], ["C", 0.3333, 0.5, 0.3703], ["C", 0.5, 0.8333, 0.3703], ["C", 0.5, 0.3333, 0.3703], ["C", 0.6667, 0.6667, 0.3703], ["C", 0.8333, 0.0, 0.3703], ["C", 0.6667, 0.1667, 0.3703], ["C", 0.8333, 0.5, 0.3703], ["C", 0.0, 0.8333, 0.3703], ["C", 0.0, 0.3333, 0.3703], ["H", 0.1667, 0.6667, 0.3466], ["H", 0.3333, 0.0, 0.3466], ["H", 0.1667, 0.1667, 0.3466], ["H", 0.3333, 0.5, 0.3466], ["H", 0.5, 0.8333, 0.3466], ["H", 0.5, 0.3333, 0.3466], ["H", 0.6667, 0.6667, 0.3466], ["H", 0.8333, 0.0, 0.3466], ["H", 0.6667, 0.1667, 0.3466], ["H", 0.8333, 0.5, 0.3466], ["H", 0.0, 0.8333, 0.3466], ["H", 0.0, 0.3333, 0.3466], ["Si", 0.0022, 0.4984, 0.0011], ["Si", 0.165, 0.8312, 0.0007], ["Si", 0.0061, 0.9993, 0.9972], ["Si", 0.1692, 0.3341, 0.9999], ["Si", 0.333, 0.668, 0.001], ["Si", 0.3369, 0.1638, 0.9988], ["Si", 0.4964, 0.4973, 0.9996], ["Si", 0.6677, 0.8322, 0.9988], ["Si", 0.5012, 0.0009, 0.0021], ["Si", 0.6674, 0.3344, 0.0015], ["Si", 0.83, 0.6629, 0.9994], ["Si", 0.8349, 0.166, 0.9994], ["C", 0.1664, 0.6656, 0.0147], ["C", 0.3337, 0.9987, 0.0143], ["C", 0.1705, 0.1661, 0.0123], ["C", 0.3333, 0.5009, 0.014], ["C", 0.5029, 0.8344, 0.014], ["C", 0.4996, 0.3319, 0.0139], ["C", 0.6649, 0.6651, 0.0132], ["C", 0.8363, 0.9986, 0.012], ["C", 0.6685, 0.1675, 0.0141], ["C", 0.8347, 0.4995, 0.0138], ["C", 0.9972, 0.831, 0.0133], ["C", 0.0008, 0.3312, 0.0144], ["Si", 0.1664, 0.6662, 0.0561], ["Si", 0.3332, 0.0, 0.056], ["Si", 0.1674, 0.1662, 0.055], ["Si", 0.3331, 0.5001, 0.0558], ["Si", 0.5007, 0.8334, 0.0559], ["Si", 0.4993, 0.3327, 0.0557], ["Si", 0.6664, 0.6668, 0.0553], ["Si", 0.8343, 0.9994, 0.0548], ["Si", 0.6672, 0.167, 0.056], ["Si", 0.8336, 0.5002, 0.0558], ["Si", 0.9988, 0.8329, 0.0553], ["Si", 0.0002, 0.3328, 0.0559], ["C", 0.1667, 0.5, 0.0697], ["C", 0.3333, 0.8333, 0.0697], ["C", 0.1667, 1.0, 0.0697], ["C", 0.3333, 0.3333, 0.0697], ["C", 0.5, 0.6667, 0.0697], ["C", 0.5, 0.1667, 0.0697], ["C", 0.6667, 0.5, 0.0697], ["C", 0.8333, 0.8333, 0.0697], ["C", 0.6667, 1.0, 0.0697], ["C", 0.8333, 0.3333, 0.0697], ["C", 0.0, 0.6667, 0.0697], ["C", 0.0, 0.1667, 0.0697], ["Si", 0.1667, 0.5, 0.1116], ["Si", 0.3333, 0.8333, 0.1116], ["Si", 0.1667, 1.0, 0.1116], ["Si", 0.3333, 0.3333, 0.1116], ["Si", 0.5, 0.6667, 0.1116], ["Si", 0.5, 0.1667, 0.1116], ["Si", 0.6667, 0.5, 0.1116], ["Si", 0.8333, 0.8333, 0.1116], ["Si", 0.6667, 1.0, 0.1116], ["Si", 0.8333, 0.3333, 0.1116], ["Si", 0.0, 0.6667, 0.1116], ["Si", 0.0, 0.1667, 0.1116], ["C", 0.1667, 0.6667, 0.1256], ["C", 0.3333, 0.0, 0.1256], ["C", 0.1667, 0.1667, 0.1256], ["C", 0.3333, 0.5, 0.1256], ["C", 0.5, 0.8333, 0.1256], ["C", 0.5, 0.3333, 0.1256], ["C", 0.6667, 0.6667, 0.1256], ["C", 0.8333, 0.0, 0.1256], ["C", 0.6667, 0.1667, 0.1256], ["C", 0.8333, 0.5, 0.1256], ["C", 0.0, 0.8333, 0.1256], ["C", 0.0, 0.3333, 0.1256], ["Si", 0.1667, 0.6667, 0.1675], ["Si", 0.3333, 0.0, 0.1675], ["Si", 0.1667, 0.1667, 0.1675], ["Si", 0.3333, 0.5, 0.1675], ["Si", 0.5, 0.8333, 0.1675], ["Si", 0.5, 0.3333, 0.1675], ["Si", 0.6667, 0.6667, 0.1675], ["Si", 0.8333, 0.0, 0.1675], ["Si", 0.6667, 0.1667, 0.1675], ["Si", 0.8333, 0.5, 0.1675], ["Si", 0.0, 0.8333, 0.1675], ["Si", 0.0, 0.3333, 0.1675], ["C", 1.0, 0.5, 0.1813], ["C", 0.1667, 0.8333, 0.1813], ["C", 0.0, 0.0, 0.1813], ["C", 0.1667, 0.3333, 0.1813], ["C", 0.3333, 0.6667, 0.1813], ["C", 0.3333, 0.1667, 0.1813], ["C", 0.5, 0.5, 0.1813], ["C", 0.6667, 0.8333, 0.1813], ["C", 0.5, 1.0, 0.1813], ["C", 0.6667, 0.3333, 0.1813], ["C", 0.8333, 0.6667, 0.1813], ["C", 0.8333, 0.1667, 0.1813], ["Si", 1.0, 0.5, 0.2233], ["Si", 0.1667, 0.8333, 0.2233], ["Si", 0.0, 0.0, 0.2233], ["Si", 0.1667, 0.3333, 0.2233], ["Si", 0.3333, 0.6667, 0.2233], ["Si", 0.3333, 0.1667, 0.2233], ["Si", 0.5, 0.5, 0.2233], ["Si", 0.6667, 0.8333, 0.2233], ["Si", 0.5, 1.0, 0.2233], ["Si", 0.6667, 0.3333, 0.2233], ["Si", 0.8333, 0.6667, 0.2233], ["Si", 0.8333, 0.1667, 0.2233], ["C", 0.1667, 0.6667, 0.2373], ["C", 0.3333, 0.0, 0.2373], ["C", 0.1667, 0.1667, 0.2373], ["C", 0.3333, 0.5, 0.2373], ["C", 0.5, 0.8333, 0.2373], ["C", 0.5, 0.3333, 0.2373], ["C", 0.6667, 0.6667, 0.2373], ["C", 0.8333, 0.0, 0.2373], ["C", 0.6667, 0.1667, 0.2373], ["C", 0.8333, 0.5, 0.2373], ["C", 0.0, 0.8333, 0.2373], ["C", 0.0, 0.3333, 0.2373], ["H", 0.1667, 0.6667, 0.261], ["H", 0.3333, 0.0, 0.261], ["H", 0.1667, 0.1667, 0.261], ["H", 0.3333, 0.5, 0.261], ["H", 0.5, 0.8333, 0.261], ["H", 0.5, 0.3333, 0.261], ["H", 0.6667, 0.6667, 0.261], ["H", 0.8333, 0.0, 0.261], ["H", 0.6667, 0.1667, 0.261], ["H", 0.8333, 0.5, 0.261], ["H", 0.0, 0.8333, 0.261], ["H", 0.0, 0.3333, 0.261], ["O", 0.8217, 0.1706, 0.6444], ["La", 0.2726, 0.9015, 0.8628], ["O", 0.671, 0.6698, 0.6909], ["Ga", 0.3329, 0.3386, 0.6689], ["O", 0.3846, 0.7499, 0.8525], ["O", 0.0222, 0.3504, 0.908], ["Ga", 0.8291, 0.8333, 0.6692], ["Ga", 0.3955, 0.436, 0.9286], ["O", 0.3535, 0.6923, 0.7897], ["Ga", 0.8275, 0.3362, 0.6681], ["Ga", 0.5085, 0.1829, 0.6928], ["O", 0.021, 0.9968, 0.9608], ["Ga", 0.7192, 0.4776, 0.9361], ["Ga", 0.8276, 0.4891, 0.7563], ["O", 0.3387, 0.6883, 0.9648], ["O", 0.1199, 0.7813, 0.7971], ["O", 0.4772, 0.5793, 0.8556], ["Ga", 0.6744, 0.2095, 0.8735], ["Ga", 0.4716, 0.2083, 0.8296], ["Ga", 0.6099, 0.5276, 0.869], ["O", 0.3199, 0.1673, 0.644], ["O", 0.3242, 0.4969, 0.6907], ["O", 0.6361, 0.9799, 0.7645], ["Ga", 0.5001, 0.8402, 0.947], ["O", 0.5535, 0.228, 0.7905], ["Ga", 0.49, 0.3088, 0.7604], ["O", 0.0411, 0.1086, 0.7925], ["O", 0.1643, 0.6675, 0.6894], ["O", 0.6781, 0.8482, 0.644], ["La", 0.1518, 0.6905, 0.9298], ["O", 0.9618, 0.6659, 0.7405], ["Ga", 0.6835, 0.1624, 0.7753], ["O", 0.0889, 0.2442, 0.8551], ["Ga", 0.9941, 0.671, 0.6974], ["O", 0.8118, 0.6458, 0.963], ["O", 0.8161, 0.668, 0.6442], ["O", 0.671, 0.169, 0.6887], ["O", 0.3255, 0.9983, 0.6906], ["O", 0.3533, 0.5693, 0.9104], ["O", 0.6728, 0.8166, 0.8895], ["O", 0.8454, 0.3757, 0.8567], ["O", 0.4663, 0.1641, 0.7351], ["O", 0.8321, 0.8175, 0.7749], ["O", 0.5, 0.6716, 0.7417], ["O", 0.147, 0.9904, 0.75], ["Ga", 0.5143, 0.1612, 0.9436], ["Ga", 0.6515, 0.6603, 0.7659], ["Ga", 0.8339, 0.982, 0.799], ["O", 0.2689, 0.1014, 0.832], ["La", 0.1989, 0.4848, 0.8671], ["O", 0.8405, 0.1761, 0.9633], ["Ga", 0.9974, 0.3488, 0.736], ["O", 0.0083, 0.4926, 0.9645], ["Ga", 0.9985, 0.1564, 0.6933], ["O", 0.3498, 0.1532, 0.9615], ["O", 0.5101, 0.0065, 0.9646], ["O", 0.6781, 0.3503, 0.6441], ["O", 0.1773, 0.9297, 0.9076], ["O", 0.913, 0.9624, 0.8371], ["O", 0.3172, 0.6671, 0.644], ["O", 0.9092, 0.497, 0.7925], ["Ga", 0.4756, 0.7311, 0.8873], ["Ga", 0.9696, 0.1793, 0.8888], ["O", 0.0104, 0.1832, 0.7357], ["O", 0.177, 0.3488, 0.6446], ["Ga", 0.1607, 0.0005, 0.6668], ["O", 0.1516, 0.4897, 0.7576], ["O", 0.5175, 0.0851, 0.8501], ["O", 0.4976, 0.4886, 0.6439], ["O", 0.6577, 0.8318, 0.9615], ["Ga", 0.9134, 0.3628, 0.819], ["O", 0.2779, 0.261, 0.9124], ["Ga", 0.1683, 0.5069, 0.6689], ["O", 0.9977, 0.4807, 0.6444], ["Ga", 0.1033, 0.1129, 0.8319], ["O", 0.6156, 0.237, 0.9101], ["O", 0.7806, 0.1068, 0.8744], ["O", 0.4894, 0.4877, 0.964], ["Ga", 0.1671, 0.0801, 0.9283], ["O", 0.1037, 0.6538, 0.8735], ["O", 0.4961, 0.8395, 0.6908], ["Ga", 0.461, 0.8254, 0.7572], ["O", 0.1137, 0.4798, 0.8188], ["O", 0.5001, 0.3493, 0.6895], ["O", 0.4958, 0.9844, 0.6444], ["O", 0.8099, 0.3102, 0.7467], ["O", 0.1673, 0.3398, 0.9637], ["Ga", 0.0151, 0.814, 0.7694], ["O", 0.8232, 0.9929, 0.6893], ["Ga", 0.6635, 0.9996, 0.6692], ["Ga", 0.3397, 0.5196, 0.7676], ["O", 0.9868, 0.0361, 0.9053], ["O", 0.825, 0.4942, 0.6907], ["O", 0.3227, 0.3266, 0.7619], ["O", 0.8187, 0.1767, 0.8033], ["O", 0.6535, 0.4908, 0.7548], ["O", 0.1751, 0.1667, 0.6894], ["O", 0.8879, 0.5606, 0.9149], ["Ga", 0.1347, 0.618, 0.7903], ["O", 0.0006, 0.8441, 0.6893], ["O", 0.5936, 0.5102, 0.9116], ["O", 0.9986, 0.3424, 0.6934], ["O", 0.3053, 0.8284, 0.7447], ["O", 0.6594, 0.33, 0.9642], ["Ga", 0.1394, 0.1579, 0.7575], ["O", 0.1628, 0.8312, 0.9653], ["O", 0.1838, 0.8525, 0.6439], ["O", 0.6554, 0.8713, 0.8209], ["O", 0.5055, 0.5724, 0.794], ["O", 0.5802, 0.3621, 0.852], ["O", 0.432, 0.8529, 0.9107], ["Ga", 0.3301, 0.8288, 0.6686], ["Ga", 0.4983, 0.668, 0.6967], ["Ga", 0.9036, 0.5607, 0.8737], ["O", 0.8063, 0.6575, 0.8666], ["Ga", 0.6658, 0.5068, 0.6692], ["O", 0.9975, 0.9883, 0.6437], ["Ga", 0.0027, 0.3276, 0.9479], ["Ga", 0.7503, 0.9353, 0.8575], ["La", 0.8432, 0.8061, 0.9218], ["Ga", 0.2997, 0.9821, 0.7322], ["Ga", 0.4802, 0.6968, 0.8227]]}, "definitions": "The barrier for holes is the channel's valence edge less the insulator's, and that for electrons is the insulator's conduction edge less the channel's. By our own rule, the glass's valence edge passes over one filled level for every 20 anions, which in oxides usually puts it 0.2 to 0.7 eV under the highest, and with nitrogen can put it further. Its conduction edge passes over up to as many empty levels that are spread over fewer than ten atoms.", "run_times": ["r²SCAN and HSE06 on the channel's crystal (8 atoms): 8 s on 16 vCPUs (Intel Xeon).", "melt, quench and vibrations of the glass with PET-MAD, 6 runs (120 atoms): 1,755 to 3,401 s each on 4 vCPUs (AMD EPYC, Intel Xeon).", "r²SCAN relaxation of the glass in the DFT code, 6 runs (120 atoms): 153 to 1,069 s each on 16 vCPUs (AMD EPYC, Intel Xeon).", "levels of the glass in the DFT code, once with HSE06 and twice with dielectric-dependent PBE0, 6 runs (120 atoms): 466 to 1,657 s each on 16 vCPUs (AMD EPYC, Intel Xeon).", "melt and quench of the insulator on the channel with PET-MAD, 10 runs (290 atoms): 1,065 to 2,016 s each on 16 vCPUs (AMD EPYC).", "r²SCAN relaxation of the stack in the DFT code, 10 runs (386 atoms): 234 to 537 s each on 16 vCPUs (Intel Xeon)."]}